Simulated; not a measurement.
{"material": "amorphous Zr₀.₉Al₀.₁O₁.₉₅ on 3C-SiC", "family": "amorphous insulators on silicon, germanium and other cubic channels", "design": {"channel": "3C-SiC", "host": "Zr", "guest": "Al", "share": 0.1, "nitrogen": 0}, "what": "one periodic stack of amorphous Zr₀.₉Al₀.₁O₁.₉₅ and 3C-SiC(001), with two interfaces", "formula": "Al2Zr22C60O67Si70", "method": "A stack is periodic, with two abrupt interfaces on 3C-SiC(001), and has no native oxide, interlayer, hydrogen or fixed charge. Both of the channel's faces end in Si. The insulator has just enough extra anions to take the electrons of the faces' cut bonds. The insulator was melted and quenched between the faces by the learned potential PET-MAD, with every mass set to 25 u, under restraints that keep the channel whole, its back bonds free of anions, the anions apart and the film unpolarised. Then r²SCAN relaxed it for up to about eight steps at one k-point, with the channel's inner planes held, and lined up the two sides by the potentials at their atoms. The insulator's edges are medians over 6 cells of the glass alone, which PET-MAD quenched and r²SCAN relaxed. They are from PBE0 with 1/ε∞ of exact exchange, in one snapshot of PET-MAD's zero-point and 300 K vibrations. The channel's edges are HSE06's at r²SCAN's lattice, with the valence edge raised as spin–orbit coupling raises r²SCAN's. The code is our DFT code, but for the channel's lattice and spin–orbit shift and the glass's ε∞, which are VASP's.", "check_against_measurements": {"summary": "This method failed its check, against internal photoemission from one group on 12 channels and photoemission from seven groups on silicon. Between channels, a change in the insulator's conduction edge over the channel's valence edge was 0.68 eV off (root mean square), where 0.5 was allowed and predicting no change gives 0.70. A change of insulator was 0.69 eV off for electrons, against 0.64, and 0.87 for holes, against 0.92. Without silica, both were about twice as far off as predicting no change. Against internal photoemission, the conduction edges of insulators other than silica lay 0.5 eV too low on silicon, on average, and 0.5 eV too high on germanium. Barriers for holes were 0.7 eV too high on average, and Al₂O₃'s and HfO₂'s on silicon 0.9 to 2.3 eV too high. Nine of the alloy channels weren't compared, SiGe among them. The channel's gap, which the barrier for electrons subtracts, is unchecked, as are the density, the permittivity and the bonds.", "properties": {}}, "caveats": ["The potential feels no long-range field, and it sets where the ions near the interface end up, and so the interface's dipole. Melting eight pairs again in r²SCAN moved their mean barriers by up to 0.7 eV, and the standard errors leave that out.", "A stack has a gap if r²SCAN gives it over 0.3 eV at its one k-point. The others are averaged in, and the mean is unsound if they are the majority.", "By our own rule, a cell is partly crystallised if its cations' strongest Bragg peak is over half a perfect crystal's. Glassy ones have 0.15 to 0.4 of it, and some lie between.", "The hybrid's gaps of these glasses can miss those of real films by about 2 eV either way. Silica's is 9.9 eV against a measured 8.9 (Afanas'ev and Stesmans, 2000)."], "this_stack": {"electron_barrier_ev": 2.678, "hole_barrier_ev": 0.746, "r2scan_gap_at_one_k_point_ev": 2.682}, "mean_of_all_stacks": {"electron_barrier_ev": 2.302, "hole_barrier_ev": 1.122, "percent_with_a_gap": 100.0}, "partly_crystallised": false, "strongest_bragg_peak_of_the_cations": 0.384, "mean_atom_of_the_channel_faces": {"bonds_to_insulator_anions": 2.0, "bonds_to_insulator_cations": 0.0, "bonds_along_the_face": 0.0, "share_with_under_four_bonds": 0.0}, "largest_force_left_ev_angstrom": 0.096, "quench_ps": 13.8, "structure_from_learned_potential": {"lattice_angstrom": [[8.708, 4.354, 0.0], [-4.354, 8.708, 0.0], [0.0, 0.0, 27.88]], "sites_fractional": [["Si", 0.9923, 0.9993, 0.4621], ["Si", 0.272, 0.0936, 0.4778], ["Si", 0.205, 0.4022, 0.4675], ["Si", 0.5036, 0.4998, 0.4647], ["Si", 0.3697, 0.7781, 0.4773], ["Si", 0.7133, 0.9095, 0.4682], ["Si", 0.6327, 0.2112, 0.4679], ["Si", 0.9206, 0.3052, 0.4644], ["Si", 0.7945, 0.5985, 0.4661], ["Si", 0.079, 0.6949, 0.4652], ["C", 0.2543, 0.2461, 0.4326], ["C", 0.3491, 0.9468, 0.4385], ["C", 0.4446, 0.6515, 0.4309], ["C", 0.5559, 0.3486, 0.4295], ["C", 0.6561, 0.0544, 0.4293], ["C", 0.7456, 0.7531, 0.4302], ["C", 0.8524, 0.4513, 0.4282], ["C", 0.9538, 0.1529, 0.4258], ["C", 0.0412, 0.8469, 0.4268], ["C", 0.1477, 0.5483, 0.4288], ["Si", 0.1055, 0.2005, 0.3896], ["Si", 0.2001, 0.8988, 0.3919], ["Si", 0.2982, 0.6002, 0.3901], ["Si", 0.4021, 0.2961, 0.3915], ["Si", 0.4985, 1.0, 0.3939], ["Si", 0.5954, 0.703, 0.3911], ["Si", 0.7027, 0.4005, 0.3891], ["Si", 0.8019, 0.1017, 0.3885], ["Si", 0.8948, 0.7988, 0.3887], ["Si", 0.0006, 0.4998, 0.389], ["C", 0.15, 0.05, 0.3514], ["C", 0.45, 0.15, 0.3514], ["C", 0.35, 0.45, 0.3514], ["C", 0.65, 0.55, 0.3514], ["C", 0.55, 0.85, 0.3514], ["C", 0.85, 0.95, 0.3514], ["C", 0.75, 0.25, 0.3514], ["C", 0.05, 0.35, 0.3514], ["C", 0.95, 0.65, 0.3514], ["C", 0.25, 0.75, 0.3514], ["Si", 0.0, 0.0, 0.3123], ["Si", 0.3, 0.1, 0.3123], ["Si", 0.2, 0.4, 0.3123], ["Si", 0.5, 0.5, 0.3123], ["Si", 0.4, 0.8, 0.3123], ["Si", 0.7, 0.9, 0.3123], ["Si", 0.6, 0.2, 0.3123], ["Si", 0.9, 0.3, 0.3123], ["Si", 0.8, 0.6, 0.3123], ["Si", 0.1, 0.7, 0.3123], ["C", 0.25, 0.25, 0.2733], ["C", 0.35, 0.95, 0.2733], ["C", 0.45, 0.65, 0.2733], ["C", 0.55, 0.35, 0.2733], ["C", 0.65, 0.05, 0.2733], ["C", 0.75, 0.75, 0.2733], ["C", 0.85, 0.45, 0.2733], ["C", 0.95, 0.15, 0.2733], ["C", 0.05, 0.85, 0.2733], ["C", 0.15, 0.55, 0.2733], ["Si", 0.1, 0.2, 0.2343], ["Si", 0.2, 0.9, 0.2343], ["Si", 0.3, 0.6, 0.2343], ["Si", 0.4, 0.3, 0.2343], ["Si", 0.5, 1.0, 0.2343], ["Si", 0.6, 0.7, 0.2343], ["Si", 0.7, 0.4, 0.2343], ["Si", 0.8, 0.1, 0.2343], ["Si", 0.9, 0.8, 0.2343], ["Si", 1.0, 0.5, 0.2343], ["C", 0.15, 0.05, 0.1952], ["C", 0.45, 0.15, 0.1952], ["C", 0.35, 0.45, 0.1952], ["C", 0.65, 0.55, 0.1952], ["C", 0.55, 0.85, 0.1952], ["C", 0.85, 0.95, 0.1952], ["C", 0.75, 0.25, 0.1952], ["C", 0.05, 0.35, 0.1952], ["C", 0.95, 0.65, 0.1952], ["C", 0.25, 0.75, 0.1952], ["Si", 0.0, 0.0, 0.1562], ["Si", 0.3, 0.1, 0.1562], ["Si", 0.2, 0.4, 0.1562], ["Si", 0.5, 0.5, 0.1562], ["Si", 0.4, 0.8, 0.1562], ["Si", 0.7, 0.9, 0.1562], ["Si", 0.6, 0.2, 0.1562], ["Si", 0.9, 0.3, 0.1562], ["Si", 0.8, 0.6, 0.1562], ["Si", 0.1, 0.7, 0.1562], ["C", 0.25, 0.25, 0.1171], ["C", 0.35, 0.95, 0.1171], ["C", 0.45, 0.65, 0.1171], ["C", 0.55, 0.35, 0.1171], ["C", 0.65, 0.05, 0.1171], ["C", 0.75, 0.75, 0.1171], ["C", 0.85, 0.45, 0.1171], ["C", 0.95, 0.15, 0.1171], ["C", 0.05, 0.85, 0.1171], ["C", 0.15, 0.55, 0.1171], ["Si", 0.0962, 0.1995, 0.0756], ["Si", 0.2033, 0.9013, 0.076], ["Si", 0.3031, 0.5977, 0.0802], ["Si", 0.3989, 0.2954, 0.0776], ["Si", 0.495, 0.9986, 0.0756], ["Si", 0.599, 0.7006, 0.0788], ["Si", 0.6998, 0.4009, 0.0791], ["Si", 0.8025, 0.1029, 0.0769], ["Si", 0.9004, 0.8031, 0.0791], ["Si", 0.9974, 0.5007, 0.0795], ["C", 0.1479, 0.0508, 0.0318], ["C", 0.442, 0.1464, 0.0333], ["C", 0.3516, 0.4489, 0.0417], ["C", 0.6504, 0.5512, 0.0408], ["C", 0.5483, 0.8466, 0.0374], ["C", 0.8533, 0.9507, 0.0369], ["C", 0.7488, 0.2546, 0.0386], ["C", 0.0415, 0.3542, 0.0379], ["C", 0.9495, 0.6532, 0.0417], ["C", 0.2581, 0.7438, 0.0406], ["Si", 0.004, 0.9722, 0.9945], ["Si", 0.2808, 0.1292, 0.9873], ["Si", 0.1964, 0.4134, 0.005], ["Si", 0.5051, 0.4866, 0.0032], ["Si", 0.4083, 0.77, 0.9977], ["Si", 0.6987, 0.9027, 0.0011], ["Si", 0.6008, 0.1985, 0.0005], ["Si", 0.8827, 0.3332, 0.9973], ["Si", 0.7956, 0.6175, 0.0035], ["Si", 0.1072, 0.6853, 0.0068], ["Zr", 0.6827, 0.0316, 0.746], ["O", 0.3704, 0.5658, 0.6488], ["O", 0.6561, 0.0511, 0.9722], ["O", 0.6571, 0.4981, 0.8401], ["O", 0.2443, 0.2892, 0.9716], ["Zr", 0.8701, 0.5005, 0.8379], ["Zr", 0.5477, 0.9691, 0.8497], ["O", 0.8251, 0.6882, 0.6891], ["Zr", 0.5986, 0.2963, 0.8205], ["O", 0.4349, 0.7365, 0.5302], ["O", 0.6484, 0.5463, 0.4934], ["O", 0.3305, 0.9637, 0.8515], ["Zr", 0.7099, 0.1072, 0.5647], ["O", 0.9142, 0.6702, 0.8699], ["O", 0.3188, 0.1294, 0.5316], ["O", 0.7488, 0.7585, 0.9738], ["O", 0.6485, 0.8527, 0.7982], ["O", 0.0599, 0.3528, 0.4947], ["O", 0.119, 0.0405, 0.495], ["Zr", 0.9506, 0.2174, 0.7834], ["O", 0.6208, 0.8769, 0.7001], ["O", 0.5379, 0.0965, 0.6059], ["O", 0.9838, 0.2012, 0.7095], ["Zr", 0.2856, 0.5236, 0.8466], ["Zr", 0.19, 0.8845, 0.9082], ["O", 0.6069, 0.6369, 0.592], ["O", 0.5541, 0.3456, 0.9732], ["O", 0.0275, 0.7895, 0.7665], ["O", 0.7074, 0.1063, 0.678], ["Zr", 0.221, 0.8022, 0.8016], ["O", 0.1746, 0.1834, 0.7804], ["O", 0.2607, 0.083, 0.9306], ["O", 0.9852, 0.014, 0.939], ["Al", 0.5755, 0.8057, 0.5687], ["O", 0.5066, 0.6424, 0.7202], ["Zr", 0.6405, 0.6697, 0.6648], ["Zr", 0.4017, 0.5477, 0.5766], ["O", 0.2294, 0.4019, 0.709], ["O", 0.4718, 0.8374, 0.6274], ["Zr", 0.9753, 0.6161, 0.7291], ["O", 0.4358, 0.3551, 0.5881], ["O", 0.2002, 0.5964, 0.7892], ["O", 0.787, 0.2523, 0.4951], ["Zr", 0.3004, 0.8171, 0.6759], ["O", 0.7125, 0.9115, 0.5984], ["O", 0.4584, 0.6219, 0.9726], ["O", 0.843, 0.4846, 0.9727], ["O", 0.7603, 0.9331, 0.8758], ["O", 0.4906, 0.4306, 0.7732], ["O", 0.1982, 0.5433, 0.5778], ["O", 0.5324, 0.0971, 0.7924], ["O", 0.8804, 0.2465, 0.9493], ["Zr", 0.8066, 0.2969, 0.6738], ["O", 0.5645, 0.1772, 0.5177], ["O", 0.3906, 0.3251, 0.852], ["O", 0.7328, 0.2524, 0.7554], ["O", 0.9566, 0.4565, 0.6701], ["O", 0.0712, 0.8184, 0.9739], ["Zr", 0.8389, 0.1226, 0.8942], ["Zr", 0.1489, 0.4824, 0.6439], ["O", 0.8567, 0.9657, 0.4953], ["O", 0.2111, 0.7449, 0.4952], ["O", 0.1361, 0.6803, 0.6803], ["Zr", 0.3475, 0.1788, 0.6008], ["O", 0.311, 0.8733, 0.7421], ["O", 0.1762, 0.2699, 0.6308], ["O", 0.074, 0.8899, 0.8478], ["Zr", 0.2185, 0.2014, 0.8534], ["Zr", 0.4431, 0.4212, 0.7027], ["O", 0.1297, 0.3908, 0.8596], ["O", 0.8072, 0.24, 0.6036], ["O", 0.9579, 0.435, 0.7749], ["O", 0.1514, 0.5513, 0.975], ["O", 0.6137, 0.1503, 0.8775], ["O", 0.8598, 0.022, 0.7826], ["O", 0.8129, 0.2884, 0.8436], ["O", 0.2283, 0.6936, 0.8834], ["Zr", 0.8788, 0.8267, 0.8228], ["O", 0.6488, 0.4441, 0.6751], ["O", 0.3568, 0.455, 0.4954], ["O", 0.2457, 0.0097, 0.6566], ["O", 0.937, 0.648, 0.4945], ["Al", 0.6062, 0.9745, 0.6473], ["O", 0.0146, 0.1446, 0.8547], ["Zr", 0.5839, 0.639, 0.7875], ["O", 0.4092, 0.2209, 0.6856], ["O", 0.8085, 0.6459, 0.785], ["O", 0.3655, 0.8633, 0.9538], ["O", 0.6168, 0.8975, 0.5139], ["Zr", 0.2002, 0.1885, 0.7019], ["O", 0.4287, 0.7012, 0.8256]]}, "structure_after_r2scan": {"lattice_angstrom": [[8.708, 4.354, 0.0], [-4.354, 8.708, 0.0], [0.0, 0.0, 27.88]], "sites_fractional": [["Si", 0.9961, 0.0001, 0.4622], ["Si", 0.2744, 0.0984, 0.4765], ["Si", 0.2059, 0.4029, 0.4669], ["Si", 0.5034, 0.4999, 0.4649], ["Si", 0.3717, 0.7803, 0.477], ["Si", 0.7164, 0.9105, 0.4682], ["Si", 0.6328, 0.2108, 0.4684], ["Si", 0.9215, 0.3058, 0.4642], ["Si", 0.7957, 0.5992, 0.4662], ["Si", 0.081, 0.6955, 0.4652], ["C", 0.2538, 0.2476, 0.4314], ["C", 0.3512, 0.9486, 0.4384], ["C", 0.4457, 0.6524, 0.4308], ["C", 0.5559, 0.3481, 0.4298], ["C", 0.6576, 0.055, 0.4294], ["C", 0.7472, 0.7537, 0.4301], ["C", 0.8525, 0.4517, 0.4282], ["C", 0.9549, 0.1531, 0.4259], ["C", 0.0428, 0.8473, 0.4268], ["C", 0.148, 0.549, 0.4285], ["Si", 0.1056, 0.2009, 0.3895], ["Si", 0.2012, 0.8993, 0.3922], ["Si", 0.2988, 0.6007, 0.3903], ["Si", 0.4024, 0.2966, 0.3914], ["Si", 0.4998, 0.0004, 0.394], ["Si", 0.5962, 0.7032, 0.3914], ["Si", 0.7027, 0.4004, 0.3895], ["Si", 0.8028, 0.102, 0.3888], ["Si", 0.8961, 0.7993, 0.3889], ["Si", 0.0009, 0.5002, 0.3892], ["C", 0.15, 0.05, 0.3514], ["C", 0.45, 0.15, 0.3514], ["C", 0.35, 0.45, 0.3514], ["C", 0.65, 0.55, 0.3514], ["C", 0.55, 0.85, 0.3514], ["C", 0.85, 0.95, 0.3514], ["C", 0.75, 0.25, 0.3514], ["C", 0.05, 0.35, 0.3514], ["C", 0.95, 0.65, 0.3514], ["C", 0.25, 0.75, 0.3514], ["Si", 0.0, 0.0, 0.3123], ["Si", 0.3, 0.1, 0.3123], ["Si", 0.2, 0.4, 0.3123], ["Si", 0.5, 0.5, 0.3123], ["Si", 0.4, 0.8, 0.3123], ["Si", 0.7, 0.9, 0.3123], ["Si", 0.6, 0.2, 0.3123], ["Si", 0.9, 0.3, 0.3123], ["Si", 0.8, 0.6, 0.3123], ["Si", 0.1, 0.7, 0.3123], ["C", 0.25, 0.25, 0.2733], ["C", 0.35, 0.95, 0.2733], ["C", 0.45, 0.65, 0.2733], ["C", 0.55, 0.35, 0.2733], ["C", 0.65, 0.05, 0.2733], ["C", 0.75, 0.75, 0.2733], ["C", 0.85, 0.45, 0.2733], ["C", 0.95, 0.15, 0.2733], ["C", 0.05, 0.85, 0.2733], ["C", 0.15, 0.55, 0.2733], ["Si", 0.1, 0.2, 0.2343], ["Si", 0.2, 0.9, 0.2343], ["Si", 0.3, 0.6, 0.2343], ["Si", 0.4, 0.3, 0.2343], ["Si", 0.5, 1.0, 0.2343], ["Si", 0.6, 0.7, 0.2343], ["Si", 0.7, 0.4, 0.2343], ["Si", 0.8, 0.1, 0.2343], ["Si", 0.9, 0.8, 0.2343], ["Si", 1.0, 0.5, 0.2343], ["C", 0.15, 0.05, 0.1952], ["C", 0.45, 0.15, 0.1952], ["C", 0.35, 0.45, 0.1952], ["C", 0.65, 0.55, 0.1952], ["C", 0.55, 0.85, 0.1952], ["C", 0.85, 0.95, 0.1952], ["C", 0.75, 0.25, 0.1952], ["C", 0.05, 0.35, 0.1952], ["C", 0.95, 0.65, 0.1952], ["C", 0.25, 0.75, 0.1952], ["Si", 0.0, 0.0, 0.1562], ["Si", 0.3, 0.1, 0.1562], ["Si", 0.2, 0.4, 0.1562], ["Si", 0.5, 0.5, 0.1562], ["Si", 0.4, 0.8, 0.1562], ["Si", 0.7, 0.9, 0.1562], ["Si", 0.6, 0.2, 0.1562], ["Si", 0.9, 0.3, 0.1562], ["Si", 0.8, 0.6, 0.1562], ["Si", 0.1, 0.7, 0.1562], ["C", 0.25, 0.25, 0.1171], ["C", 0.35, 0.95, 0.1171], ["C", 0.45, 0.65, 0.1171], ["C", 0.55, 0.35, 0.1171], ["C", 0.65, 0.05, 0.1171], ["C", 0.75, 0.75, 0.1171], ["C", 0.85, 0.45, 0.1171], ["C", 0.95, 0.15, 0.1171], ["C", 0.05, 0.85, 0.1171], ["C", 0.15, 0.55, 0.1171], ["Si", 0.0969, 0.1988, 0.0757], ["Si", 0.2032, 0.9006, 0.0761], ["Si", 0.3031, 0.5974, 0.0804], ["Si", 0.399, 0.2952, 0.0776], ["Si", 0.4954, 0.9984, 0.0757], ["Si", 0.5993, 0.6998, 0.0789], ["Si", 0.6999, 0.4003, 0.079], ["Si", 0.8023, 0.1025, 0.0769], ["Si", 0.9007, 0.8026, 0.0789], ["Si", 0.9973, 0.5, 0.0795], ["C", 0.1485, 0.0503, 0.0324], ["C", 0.4423, 0.1463, 0.0339], ["C", 0.3511, 0.4487, 0.0422], ["C", 0.6503, 0.5505, 0.0412], ["C", 0.5487, 0.8453, 0.0384], ["C", 0.8533, 0.9506, 0.037], ["C", 0.7486, 0.2539, 0.0389], ["C", 0.0418, 0.3535, 0.0386], ["C", 0.949, 0.6517, 0.0419], ["C", 0.257, 0.7426, 0.0412], ["Si", 0.0045, 0.9739, 0.9952], ["Si", 0.2838, 0.1275, 0.9881], ["Si", 0.1964, 0.4111, 0.0058], ["Si", 0.5047, 0.4866, 0.004], ["Si", 0.4086, 0.7693, 0.9994], ["Si", 0.6979, 0.9013, 0.0017], ["Si", 0.6004, 0.1976, 0.0007], ["Si", 0.8838, 0.3309, 0.9982], ["Si", 0.7954, 0.6152, 0.0036], ["Si", 0.1067, 0.6833, 0.0075], ["Zr", 0.7166, 0.026, 0.7443], ["O", 0.394, 0.5752, 0.6514], ["O", 0.6532, 0.0487, 0.974], ["O", 0.6789, 0.4923, 0.8437], ["O", 0.2447, 0.2873, 0.9726], ["Zr", 0.9006, 0.5051, 0.8407], ["Zr", 0.5839, 0.9531, 0.8464], ["O", 0.8422, 0.7007, 0.6895], ["Zr", 0.6328, 0.2899, 0.8193], ["O", 0.4393, 0.7455, 0.5303], ["O", 0.649, 0.5478, 0.4929], ["O", 0.3612, 0.9714, 0.8515], ["Zr", 0.7245, 0.1122, 0.5641], ["O", 0.9252, 0.6859, 0.8714], ["O", 0.32, 0.151, 0.5285], ["O", 0.7481, 0.7567, 0.9746], ["O", 0.6955, 0.8526, 0.7931], ["O", 0.0608, 0.3535, 0.4941], ["O", 0.1246, 0.0393, 0.4945], ["Zr", 0.9781, 0.2213, 0.7807], ["O", 0.6287, 0.8798, 0.6985], ["O", 0.5495, 0.1048, 0.605], ["O", 0.0056, 0.2085, 0.706], ["Zr", 0.2734, 0.5019, 0.8662], ["Zr", 0.1915, 0.8872, 0.9133], ["O", 0.6221, 0.6515, 0.5931], ["O", 0.553, 0.3458, 0.9743], ["O", 0.0722, 0.7451, 0.7776], ["O", 0.7214, 0.1087, 0.6769], ["Zr", 0.2673, 0.7858, 0.8109], ["O", 0.1989, 0.1716, 0.7745], ["O", 0.268, 0.0801, 0.9318], ["O", 0.9961, 0.014, 0.9391], ["Al", 0.5835, 0.8176, 0.57], ["O", 0.5346, 0.6378, 0.7252], ["Zr", 0.6573, 0.6727, 0.667], ["Zr", 0.4159, 0.57, 0.5785], ["O", 0.2509, 0.4067, 0.7096], ["O", 0.4772, 0.8483, 0.6262], ["Zr", 0.9852, 0.6113, 0.7287], ["O", 0.472, 0.3799, 0.5809], ["O", 0.2982, 0.5801, 0.8037], ["O", 0.7881, 0.254, 0.4951], ["Zr", 0.3203, 0.8111, 0.6816], ["O", 0.7222, 0.9224, 0.5982], ["O", 0.4572, 0.6215, 0.9734], ["O", 0.8426, 0.4813, 0.9735], ["O", 0.7916, 0.941, 0.8725], ["O", 0.5269, 0.4154, 0.7734], ["O", 0.2146, 0.5557, 0.5811], ["O", 0.5666, 0.0904, 0.7908], ["O", 0.8856, 0.2408, 0.9511], ["Zr", 0.8234, 0.2982, 0.6731], ["O", 0.569, 0.1751, 0.5187], ["O", 0.3715, 0.3115, 0.8561], ["O", 0.7648, 0.2469, 0.7541], ["O", 0.9739, 0.4618, 0.6706], ["O", 0.0692, 0.8168, 0.975], ["Zr", 0.8622, 0.1305, 0.8918], ["Zr", 0.1679, 0.4874, 0.6465], ["O", 0.861, 0.9657, 0.4952], ["O", 0.214, 0.7439, 0.495], ["O", 0.1532, 0.679, 0.6839], ["Zr", 0.3776, 0.212, 0.5944], ["O", 0.3429, 0.8508, 0.7489], ["O", 0.2014, 0.2769, 0.6277], ["O", 0.1113, 0.9091, 0.8472], ["Zr", 0.2513, 0.1489, 0.8451], ["Zr", 0.4626, 0.4244, 0.7057], ["O", 0.0879, 0.4435, 0.868], ["O", 0.8227, 0.2439, 0.6029], ["O", 0.9864, 0.4364, 0.7749], ["O", 0.1522, 0.5495, 0.9755], ["O", 0.6409, 0.1528, 0.8768], ["O", 0.9028, 0.0183, 0.7778], ["O", 0.8401, 0.2885, 0.8403], ["O", 0.2514, 0.7044, 0.887], ["Zr", 0.9106, 0.827, 0.8207], ["O", 0.6697, 0.4469, 0.6752], ["O", 0.3555, 0.457, 0.4942], ["O", 0.2494, 0.9972, 0.6683], ["O", 0.9389, 0.6481, 0.4941], ["Al", 0.6121, 0.9825, 0.647], ["O", 0.0475, 0.1639, 0.854], ["Zr", 0.607, 0.6353, 0.7939], ["O", 0.4273, 0.2305, 0.6794], ["O", 0.8273, 0.6404, 0.7851], ["O", 0.3668, 0.8673, 0.9571], ["O", 0.6226, 0.9, 0.5143], ["Zr", 0.2199, 0.1858, 0.6983], ["O", 0.4959, 0.7524, 0.8372]]}, "definitions": "The barrier for holes is the channel's valence edge less the insulator's, and that for electrons is the insulator's conduction edge less the channel's. By our own rule, the glass's valence edge passes over one filled level for every 20 anions, which in oxides usually puts it 0.2 to 0.7 eV under the highest, and with nitrogen can put it further. Its conduction edge passes over up to as many empty levels that are spread over fewer than ten atoms.", "run_times": ["r²SCAN and HSE06 on the channel's crystal in our DFT code (8 atoms): 9 s on 16 vCPUs (AMD EPYC).", "melt, quench and vibrations of the glass with PET-MAD, 6 runs (103 atoms): 2,084 to 2,220 s each on 4 vCPUs (AMD EPYC).", "r²SCAN relaxation of the glass in our DFT code, 6 runs (103 atoms): 127 to 911 s each on 16 vCPUs (AMD EPYC, Intel Xeon).", "levels of the glass in our DFT code, once with HSE06 and twice with dielectric-dependent PBE0, 6 runs (103 atoms): 203 to 425 s each on 16 vCPUs (AMD EPYC, Intel Xeon).", "melt and quench of the insulator on the channel with PET-MAD, 10 runs (221 atoms): 503 to 1,249 s each on 16 vCPUs (AMD EPYC, Intel Xeon).", "r²SCAN relaxation of the stack in our DFT code, 10 runs (221 atoms): 75 to 328 s each on 16 vCPUs (AMD EPYC, Intel Xeon)."]}